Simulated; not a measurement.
{"series": "Clean interfaces of monoclinic ZrO₂, by the electrode", "what_changes": "the electrode", "about": "These values are gathered from the members' own records, and the series may have further members that aren't given here. A pair of members is compared in the methods that have both. The methods disagree on it if two put it in opposite orders, each by more than any stated margin, and it's otherwise too close to tell if one is within that margin. Signs are counted likewise. A percentage is null where the mean size is within the margin. Agreement between methods doesn't show that they're right.", "quantities": [{"quantity": "the barrier for electrons, in eV", "methods_and_checks": ["Plane-wave PAW DFT, with waves that fade out about a cutoff of 510 eV and end at 561, a shifted 2×2×1 k-mesh and 0.2 eV of Gaussian smearing, extrapolated to none. The meta-GGA r²SCAN relaxed all the atoms. The screened hybrid HSE06, the meta-GGA LAK and the GGA PBEsol are single points on its structures. Each functional's last run had a search for lower electronic states, and a free spin unless a note says otherwise. A hybrid gives the oxide the widest gap of these, and is the least suited to the metal. The oxide's band edges are its bulk's in the same functional, lined up by the potential at its inner atoms. Against 10 measured barriers for electrons, in stacks with stoichiometric interfaces, HSE06 was 1.34 eV off on average (42% of their size), mostly too low. That failed our check, as it did no better between like cases than predicting no change. Against 8 measured barriers for electrons, in stacks with oxidised interfaces, HSE06 was 0.80 eV off on average (25% of their size), mostly too low. That failed our check, as it did no better between like cases than predicting no change. A defect's shift of the barrier had the measured sign in 9 of 9 cases in HSE06, as a median over sites, though 7 of those medians were under 0.1 eV. No formation energy or size of a shift was checked."], "members": [{"member": "TiN(001) with 5.5 more O per nm², on the oxide's (010) face, interface 1", "HSE06": 1.68, "LAK": 1.42, "r²SCAN": 1.39, "PBEsol": 1.18}, {"member": "TiN(001) with 5.5 more O per nm², on the oxide's (010) face, interface 2", "HSE06": 1.81, "LAK": 1.55, "r²SCAN": 1.52, "PBEsol": 1.3}, {"member": "TiN(001), on the oxide's (010) face, interface 1", "note": "In PBEsol the oxide's inner atoms hold a little charge at the Fermi level, in the tails of the electrode's states or in states of their own. The electrode has drawn O outwards, so that the oxide's outer layers are rebuilt and have O vacancies of their own. This stack's scavenging energies on an inner site of N are for the electrode's middle plane. ", "HSE06": 0.57, "LAK": 0.39, "PBEsol": 0.32}, {"member": "TiN(001), on the oxide's (010) face, interface 2", "note": "In PBEsol the oxide's inner atoms hold a little charge at the Fermi level, in the tails of the electrode's states or in states of their own. The electrode has drawn O outwards, so that the oxide's outer layers are rebuilt and have O vacancies of their own. This stack's scavenging energies on an inner site of N are for the electrode's middle plane. "}]}, {"quantity": "the barrier for holes, in eV", "methods_and_checks": ["Plane-wave PAW DFT, with waves that fade out about a cutoff of 510 eV and end at 561, a shifted 2×2×1 k-mesh and 0.2 eV of Gaussian smearing, extrapolated to none. The meta-GGA r²SCAN relaxed all the atoms. The screened hybrid HSE06, the meta-GGA LAK and the GGA PBEsol are single points on its structures. Each functional's last run had a search for lower electronic states, and a free spin unless a note says otherwise. A hybrid gives the oxide the widest gap of these, and is the least suited to the metal. The oxide's band edges are its bulk's in the same functional, lined up by the potential at its inner atoms. Against 10 measured barriers for electrons, in stacks with stoichiometric interfaces, HSE06 was 1.34 eV off on average (42% of their size), mostly too low. That failed our check, as it did no better between like cases than predicting no change. Against 8 measured barriers for electrons, in stacks with oxidised interfaces, HSE06 was 0.80 eV off on average (25% of their size), mostly too low. That failed our check, as it did no better between like cases than predicting no change. A defect's shift of the barrier had the measured sign in 9 of 9 cases in HSE06, as a median over sites, though 7 of those medians were under 0.1 eV. No formation energy or size of a shift was checked."], "members": [{"member": "TiN(001) with 5.5 more O per nm², on the oxide's (010) face, interface 1", "HSE06": 3.53, "LAK": 2.86, "r²SCAN": 2.76, "PBEsol": 2.41}, {"member": "TiN(001) with 5.5 more O per nm², on the oxide's (010) face, interface 2", "HSE06": 3.4, "LAK": 2.73, "r²SCAN": 2.64, "PBEsol": 2.29}, {"member": "TiN(001), on the oxide's (010) face, interface 1", "note": "In PBEsol the oxide's inner atoms hold a little charge at the Fermi level, in the tails of the electrode's states or in states of their own. The electrode has drawn O outwards, so that the oxide's outer layers are rebuilt and have O vacancies of their own. This stack's scavenging energies on an inner site of N are for the electrode's middle plane. ", "HSE06": 4.64, "LAK": 3.9, "r²SCAN": 3.78, "PBEsol": 3.27}, {"member": "TiN(001), on the oxide's (010) face, interface 2", "note": "In PBEsol the oxide's inner atoms hold a little charge at the Fermi level, in the tails of the electrode's states or in states of their own. The electrode has drawn O outwards, so that the oxide's outer layers are rebuilt and have O vacancies of their own. This stack's scavenging energies on an inner site of N are for the electrode's middle plane. ", "HSE06": 4.67, "LAK": 3.91, "r²SCAN": 3.8, "PBEsol": 3.31}], "agreement": {"margin": 0.05, "all methods": {"on_each_member's_sign": {"agree": 4, "disagree": 0}, "on_each_pair's_order": {"agree": 5, "disagree": 0, "too_close_to_tell": 1}}, "LAK against HSE06": {"on_each_member's_sign": {"agree": 4, "disagree": 0}, "on_each_pair's_order": {"agree": 5, "disagree": 0, "too_close_to_tell": 1}, "mean_difference": -0.71, "mean_absolute_difference_as_percent_of_the_mean_size": 17.5, "mean_absolute_difference_in_changes_between_members_as_percent_of_their_mean_size": 6.9}, "r²SCAN against HSE06": {"on_each_member's_sign": {"agree": 4, "disagree": 0}, "on_each_pair's_order": {"agree": 5, "disagree": 0, "too_close_to_tell": 1}, "mean_difference": -0.815, "mean_absolute_difference_as_percent_of_the_mean_size": 20.1, "mean_absolute_difference_in_changes_between_members_as_percent_of_their_mean_size": 8.5}, "PBEsol against HSE06": {"on_each_member's_sign": {"agree": 4, "disagree": 0}, "on_each_pair's_order": {"agree": 5, "disagree": 0, "too_close_to_tell": 1}, "mean_difference": -1.24, "mean_absolute_difference_as_percent_of_the_mean_size": 30.5, "mean_absolute_difference_in_changes_between_members_as_percent_of_their_mean_size": 20.7}}}]}